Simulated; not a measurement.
{"material": "Pm-3m MgPd(111) on P6₃/mmc Zr₂InN(0001)", "family": "joints between two conductors", "design": {"substrate": "Zr2InN", "film": "MgPd", "fit": 1}, "method": "One abrupt interface between two stoichiometric slabs in vacuum, at 0 K, with the film strained to the substrate. Indices are on the axes of each space group's standard setting. Each crystal was relaxed beforehand in r²SCAN+rVV10 in VASP. The learned potential PET-MAD ranked its faces and endings, and with D3 chose the arrangement, and but for magnetic metals and some other magnets set the film's thinning and inner displacements and each slab's far face, which DFT holds as they are. r²SCAN+rVV10 in our DFT code (PAW, 480 eV, dipole correction) relaxed up to 6 Å on each side of the interface, and the same atoms of each slab alone, for up to three pairs of endings. The values are those of the pair with the highest work of separation less the cost of its two cuts, which is the potential's less what the bare slabs gain in DFT.", "check_against_measurements": {"summary": "The works were compared with published values for 30 pairs. The 6 pairs of solid elements, whose values rest on estimated surface energies, were 0.27 J/m² off (root mean square), but the 24 of a metal on a carbide, nitride or boride, mostly measured as liquid drops and then raised by 28% (the median by which the solid metals' calculated surface energies exceed their liquids' measured surface tensions), were 1.3 J/m² too high on average, and their differences hardly beat predicting none (1.15 against 1.26 J/m²). The work functions of 41 faces, nearly all of elements, were 0.31 eV off, and 0.11 eV too low on average. Works between other compounds, and the distance, are unchecked. About a fifth of the library was added after this comparison: most of its magnets, ordered alloys and semimetals, every crystal of over 24 atoms, and those with Pr, Nd or a noble gas.", "properties": {"work of separation": {"bar": "missed, with an error in a change of 1.18 J/m², against a bar of 0.45 and 1.44 for predicting no change", "least_change_taken_as_resolved": "1.45 J/m²"}, "contact potential": {"bar": "missed, with an error in a change of 0.41 eV, against a bar of 0.30 and 0.82 for predicting no change", "least_change_taken_as_resolved": "0.45 eV"}}}, "warnings": ["Nothing tests how far the two crystals would react in time, or whether this interface could be grown. Other faces, endings or oxygen contents can give very different values."], "substrate": {"formula": "Zr2InN", "space_group": "P6_3/mmc", "lattice_lengths_A": [3.285, 3.285, 14.876], "face": "(0001)", "cells_in_the_ending": 1, "outer_planes_before_relaxing": "Zr, N at 1.3 Å, Zr at 2.5 Å", "on_the_relaxed_bare_face": "each element's outermost atom lies at a depth of 0.0 Å for Zr, 1.2 Å for N and 4.9 Å for In", "bare_work_function_eV": 4.58}, "film": {"formula": "MgPd", "space_group": "Pm-3m", "lattice_lengths_A": [3.142, 3.142, 3.142], "face": "(111)", "cells_in_the_ending": 1, "outer_planes_before_relaxing": "Pd, Mg at 0.9 Å, Pd at 1.8 Å, Mg at 2.7 Å", "on_the_relaxed_bare_face": "each element's outermost atom lies at a depth of 0.0 Å for Pd and 0.6 Å for Mg", "note": "The lattice lengths are the unstrained crystal's, and the bare levels the strained film's.", "bare_work_function_eV": 4.47}, "fit": "4 cells of MgPd(111) on 7 of Zr₂InN(0001), with [1-10] along [5-4-10], in 65.4 Å² and 112 atoms; the film is strained by −2.2% and −2.2% in the plane and +1.7% along its normal", "values": {"work_of_separation_J_per_m2": 3.55, "shortest_distance_across_A": 2.58, "contact_potential_eV": -0.11}, "standard_errors": {}, "definitions": {"work_of_separation_J_per_m2": "The energy to part the interface into two relaxed slabs, with the film still strained.", "shortest_distance_across_A": "The shortest distance between an atom of the substrate and one of the film.", "contact_potential_eV": "The film's work function less the substrate's, on the bare faces that join."}, "search": ["the learned potential PET-MAD, with D3's dispersion, relaxed 64 placings of 4 pairs of endings, and has a work of separation of 3.56 J/m² for this one", "Zr₂InN ends, before relaxing and in one cell of its face, in Zr, N at 1.3 Å, Zr at 2.5 Å", "MgPd ends, before relaxing and in one cell of its face, in Pd, Mg at 0.9 Å, Pd at 1.8 Å, Mg at 2.7 Å"], "other_endings": ["in the same DFT with Zr₂InN ending in In, Zr at 2.5 Å, which ranks 0.94 J/m² behind: contact potential +0.43 eV and work of separation 2.63 J/m², with a bare work function of 4.04 eV for Zr₂InN and Pd–In nearest across (its joined cell's furthest atom, of Pd, moved 0.44 Å)", "in the same DFT with MgPd ending in Mg, Pd at 0.9 Å, Mg at 1.8 Å, Pd at 2.7 Å, which ranks 1.06 J/m² behind: contact potential −1.08 eV and work of separation 2.49 J/m², with a bare work function of 3.50 eV for MgPd and Pd–Zr nearest across (its joined cell's furthest atom, of Pd, moved 0.95 Å)"], "bonding": "shortest distance across 2.58 Å (Pd–Zr, the film's atom first); contacts within 1.17 times their covalent radii and 0.7 Å of both atoms' shortest: Pd–Zr 19.9 per nm² at 2.58–3.64 Å, Mg–Zr 9.2 per nm² at 3.09–3.68 Å", "structure": {"cell_A": [[-1.643, 8.536, 0.0], [-6.571, -5.69, 0.0], [0.0, 0.0, 40.32]], "symbols": "In Zr N Zr In Zr N Zr In Zr N Zr In Zr N Zr In Zr N Zr In Zr N Zr In Zr N Zr In Zr N Zr In Zr N Zr In Zr N Zr In Zr N Zr In Zr N Zr In Zr N Zr In Zr N Zr Mg Pd Mg Pd Mg Pd Mg Pd Mg Pd Mg Pd Mg Pd Mg Pd Mg Pd Mg Pd Mg Pd Mg Pd Mg Pd Mg Pd Mg Pd Mg Pd Mg Pd Mg Pd Mg Pd Mg Pd Mg Pd Mg Pd Mg Pd Mg Pd Mg Pd Mg Pd Mg Pd Mg Pd", "substrate_atoms": 56, "positions_from_the_learned_potential_A": [[-4.93, -0.96, 7.0], [-3.29, -1.9, 9.5], [-4.93, -2.85, 10.72], [-4.93, -0.95, 11.99], [-3.29, -1.9, 14.46], [-4.92, -0.92, 16.93], [-4.95, -2.81, 18.11], [-3.29, -1.92, 19.37], [-6.58, 1.89, 7.0], [-4.93, 0.95, 9.5], [-6.57, -0.0, 10.72], [-6.57, 1.9, 11.99], [-4.93, 0.95, 14.46], [-6.54, 1.88, 16.93], [-6.54, 0.02, 18.18], [-4.93, 0.94, 19.59], [-3.29, 1.89, 7.0], [-1.65, 0.95, 9.5], [-3.29, -0.0, 10.72], [-3.29, 1.9, 11.99], [-1.64, 0.95, 14.46], [-3.31, 1.88, 16.93], [-3.31, -0.0, 18.18], [-1.6, 0.9, 19.34], [-4.93, 4.73, 7.0], [-3.29, 3.79, 9.5], [-4.93, 2.84, 10.72], [-4.93, 4.74, 11.99], [-3.29, 3.79, 14.46], [-4.92, 4.74, 16.91], [-4.91, 2.81, 18.18], [-3.25, 3.79, 19.38], [-6.58, -3.8, 7.0], [-6.57, 3.79, 9.5], [-1.64, 8.54, 10.72], [-6.57, -3.79, 11.99], [-6.57, 3.79, 14.46], [-6.56, -3.8, 16.88], [-8.16, 2.84, 18.11], [-6.55, 3.84, 19.34], [-1.65, 4.73, 7.0], [-6.57, -1.9, 9.5], [-1.64, 2.84, 10.72], [-1.64, 4.74, 11.99], [-6.57, -1.9, 14.46], [-1.64, 4.74, 16.91], [-1.66, 2.8, 18.11], [-6.62, -1.91, 19.34], [-1.65, -0.96, 7.0], [-1.65, 6.64, 9.5], [-3.29, 5.69, 10.72], [-1.64, -0.95, 11.99], [-1.64, 6.64, 14.46], [-1.64, -0.96, 16.9], [-3.28, 5.68, 18.09], [-1.66, 6.65, 19.38], [-6.59, -3.82, 33.32], [-6.59, 2.82, 32.25], [-0.84, -0.5, 31.48], [-6.59, -3.82, 30.52], [-6.59, 2.81, 29.59], [-0.84, -0.5, 28.69], [-6.59, -3.82, 27.79], [-6.59, 2.82, 26.87], [-0.84, -0.5, 25.96], [-6.58, -3.82, 25.02], [-6.56, 2.83, 24.17], [-0.73, -0.53, 23.27], [-6.58, -3.81, 22.13], [-6.85, 2.44, 21.49], [-7.41, 0.44, 33.32], [-5.77, -1.45, 32.25], [-1.66, 3.76, 31.48], [-7.41, 0.44, 30.52], [-5.77, -1.45, 29.59], [-1.66, 3.76, 28.69], [-7.41, 0.44, 27.79], [-5.77, -1.45, 26.87], [-1.66, 3.77, 25.96], [-7.41, 0.45, 25.02], [-5.79, -1.44, 24.17], [-1.73, 3.7, 23.27], [-7.33, 0.09, 22.21], [-5.29, -1.48, 21.49], [-3.3, -0.98, 33.32], [-3.3, 5.66, 32.25], [-4.12, -3.35, 31.48], [-3.3, -0.98, 30.52], [-3.3, 5.66, 29.59], [-4.12, -3.35, 28.69], [-3.3, -0.98, 27.79], [-3.3, 5.66, 26.87], [-4.12, -3.35, 25.96], [-3.3, -0.97, 25.02], [-3.3, 5.67, 24.15], [-4.14, -3.25, 23.27], [-3.02, -0.73, 22.22], [-3.3, 5.67, 21.47], [-4.12, 3.29, 33.32], [-2.48, 1.39, 32.25], [-4.94, 0.92, 31.48], [-4.12, 3.29, 30.52], [-2.48, 1.39, 29.59], [-4.94, 0.92, 28.69], [-4.12, 3.29, 27.79], [-2.48, 1.39, 26.87], [-4.94, 0.92, 25.94], [-4.12, 3.29, 25.02], [-2.47, 1.37, 24.17], [-4.94, 0.92, 23.15], [-4.47, 3.42, 22.2], [-2.67, 1.81, 21.5]], "relaxed_positions_A": [[-4.93, -0.96, 7.0], [-3.29, -1.9, 9.5], [-4.93, -2.85, 10.72], [-4.93, -0.95, 11.99], [-3.29, -1.9, 14.46], [-4.93, -0.92, 16.94], [-4.95, -2.8, 18.13], [-3.3, -1.92, 19.39], [-6.58, 1.89, 7.0], [-4.93, 0.95, 9.5], [-6.57, -0.0, 10.72], [-6.57, 1.9, 11.99], [-4.93, 0.95, 14.46], [-6.54, 1.9, 16.94], [-6.56, 0.02, 18.2], [-4.94, 0.95, 19.57], [-3.29, 1.89, 7.0], [-1.65, 0.95, 9.5], [-3.29, -0.0, 10.72], [-3.29, 1.9, 11.99], [-1.64, 0.95, 14.46], [-3.3, 1.89, 16.94], [-3.31, 0.0, 18.2], [-1.62, 0.91, 19.36], [-4.93, 4.73, 7.0], [-3.29, 3.79, 9.5], [-4.93, 2.84, 10.72], [-4.93, 4.74, 11.99], [-3.29, 3.79, 14.46], [-4.92, 4.75, 16.91], [-4.92, 2.82, 18.2], [-3.27, 3.78, 19.4], [-6.58, -3.8, 7.0], [-6.57, 3.79, 9.5], [-1.64, 8.54, 10.72], [-6.57, -3.79, 11.99], [-6.57, 3.79, 14.46], [-6.56, -3.78, 16.9], [-8.17, 2.85, 18.12], [-6.57, 3.84, 19.38], [-1.65, 4.73, 7.0], [-6.57, -1.9, 9.5], [-1.64, 2.84, 10.72], [-1.64, 4.74, 11.99], [-6.57, -1.9, 14.46], [-1.64, 4.75, 16.92], [-1.67, 2.81, 18.13], [-6.63, -1.91, 19.37], [-1.65, -0.96, 7.0], [-1.65, 6.64, 9.5], [-3.29, 5.69, 10.72], [-1.64, -0.95, 11.99], [-1.64, 6.64, 14.46], [-1.64, -0.94, 16.91], [-3.28, 5.69, 18.11], [-1.66, 6.66, 19.39], [-6.58, -3.83, 33.38], [-6.58, 2.81, 32.31], [-0.83, -0.51, 31.55], [-6.58, -3.83, 30.59], [-6.58, 2.81, 29.65], [-0.83, -0.51, 28.76], [-6.58, -3.83, 27.85], [-6.58, 2.81, 26.93], [-0.83, -0.5, 26.01], [-6.58, -3.82, 25.04], [-6.54, 2.84, 24.22], [-0.71, -0.53, 23.3], [-6.57, -3.81, 22.12], [-6.82, 2.44, 21.54], [-7.4, 0.44, 33.38], [-5.76, -1.46, 32.31], [-1.65, 3.76, 31.55], [-7.4, 0.44, 30.59], [-5.76, -1.46, 29.65], [-1.65, 3.76, 28.76], [-7.4, 0.44, 27.85], [-5.76, -1.46, 26.93], [-1.65, 3.76, 26.01], [-7.4, 0.45, 25.06], [-5.78, -1.43, 24.21], [-1.73, 3.7, 23.31], [-7.32, 0.07, 22.2], [-5.27, -1.48, 21.53], [-3.29, -0.98, 33.38], [-3.29, 5.65, 32.31], [-4.11, -3.36, 31.55], [-3.29, -0.99, 30.59], [-3.29, 5.65, 29.65], [-4.11, -3.36, 28.76], [-3.29, -0.99, 27.85], [-3.29, 5.65, 26.93], [-4.11, -3.35, 26.01], [-3.29, -0.98, 25.06], [-3.29, 5.67, 24.18], [-4.13, -3.23, 23.3], [-2.99, -0.71, 22.22], [-3.29, 5.67, 21.48], [-4.11, 3.28, 33.38], [-2.47, 1.39, 32.31], [-4.93, 0.91, 31.55], [-4.11, 3.28, 30.59], [-2.47, 1.38, 29.65], [-4.93, 0.91, 28.76], [-4.11, 3.28, 27.85], [-2.47, 1.39, 26.93], [-4.93, 0.92, 25.98], [-4.1, 3.29, 25.06], [-2.46, 1.36, 24.21], [-4.93, 0.93, 23.21], [-4.47, 3.42, 22.22], [-2.67, 1.82, 21.53]], "largest_force_eV_per_A": 0.017}, "run_times": ["structure search with the learned potential PET-MAD and D3 (112 atoms): 201 s on 16 vCPUs (AMD EPYC).", "r²SCAN+rVV10 relaxation of a slab in our DFT code, 7 runs (56 to 112 atoms): 37 to 204 s each on 16 vCPUs (AMD EPYC).", "r²SCAN+rVV10 single point of a slab in our DFT code, 7 runs (56 to 112 atoms): 35 to 213 s each on 16 vCPUs (AMD EPYC, Intel Xeon)."]}